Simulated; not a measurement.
{"film": "amorphous Ga–Zn oxide (Ga:Zn = 2:1)", "defect": "one H in an oxygen vacancy", "method": "Plane-wave PAW DFT in VASP 6.6.1, with the potentials In_d, Ga_d_GW, Zn, O and H, at 450 eV, in a periodic amorphous cell of about 72 metal atoms, made self-consistent at the one k-point (¼, ¼, ¼). Each run begins with a rough one in PBEsol, which in a charged cell gives a BRMIX warning, as it starts from neutral atoms. Every run is a single point at a structure that r²SCAN relaxed in our DFT code, in a cell that a learned potential had quenched. A defect's structure is a minimum from a search about one site. It needn't be the lowest there, nor its charge the stable one. The cell has one defect for about 100 O, and a uniform background cancels any charge. Its O are matched to the perfect film's by the least movement, which also names any vacant site, and a distance from the defect is from the nearest of that site and its H. r²SCAN and LAK are meta-GGAs, and HSE06 is a screened hybrid. A quadrupole coupling, as NMR sees it, is C_Q = eQV_zz/h, where V_zz is the largest principal value in size of the electric field gradient at the nucleus, with the atoms at rest and no spin. η is that tensor's asymmetry, from 0 to 1, and near 1 the sign of C_Q means little. Q is 2.85783 for ²H, −25.58 for ¹⁷O, 772 for ¹¹⁵In, 107 for ⁷¹Ga and 122 for ⁶⁷Zn, in mb (Pyykkö, Mol. Phys. 116, 1328, 2018), the last good to 8%. The cores are frozen, so their polarisation is left out. The atoms described are any H, any hydroxyl's O, the nearest metal to any H on metal and, where electrons are trapped, the nearby metal or pair of metals whose spheres gain most s electrons in r²SCAN. Beside an H, those must also match the metals that hold the electrons in our DFT code. If that leaves no O or no metal, the most changed one is added, which is that within 4 Å whose 1s level the defect moves most, up or down. In, Ga and Zn count as bonded to O within 2.65, 2.35 and 2.5 Å, and to H within 2.45, 2.2 and 2.25, and H to O within 1.3.", "film's_making": "The film is modelled by 8 cubic, periodic and stoichiometric cells of 168 atoms, with no surface and no hydrogen of their own. A learned potential cooled each from a melt, at 10 K/ps from 1,900 to 700 K, at no pressure. r²SCAN relaxed the cells to zero pressure, though a cube keeps a shear stress of about 1 GPa, and aged them: it put a vacancy (neutral, and +2) or a proton at each O, or a hydride beside each metal atom, relaxed, undid that and relaxed again, and kept any form that was over 0.04 eV lower with no O–O or metal–metal bond. A wider search can still find lower ones. A sputtered or ALD film isn't made so, and its structure may differ.", "known_errors": "Against PySCF's r²SCAN with all electrons in 11 small molecules, the gradients at In, Ga and Zn were on average 10 to 12% too small with the usual potentials, and 2 to 4% with semicore ones, which free the next s and p shells. With either they were about 4% too small at O, and 3% too large at H. In four cells of amorphous InGaZnO₄, semicore potentials raised In's by 10%, Ga's by 9% and Zn's by 4%. No value here is corrected for that. In five defects' cells with the usual potentials, a cutoff of 600 eV or four k-points moved an element's in r²SCAN by under 1% on average. No larger cell was tried, and no second code has repeated a film.", "lab_check": "Against seven measured couplings of Zn, Ga and O in crystalline oxides and hydroxides, r²SCAN's median miss was 20%, which misses our bar of 15%, LAK's 20% and HSE06's 18%. r²SCAN's were 20 to 26% too small at three Ga, 43% at the one Zn, and up to 17% too large at three O. With semicore potentials, which we tried afterwards, its median miss was 18%. We found none at In or H, or in a film.", "series": "Quadrupole couplings: single H atoms in oxygen vacancies in amorphous Ga–Zn oxide (Ga:Zn = 2:1)", "cell": {"name": "cell 5, site 152", "atoms_with_no_defect": "Ga48 Zn24 O96", "side_Å": 12.79, "film's_density_g/cm³": 5.08}, "charge": "−1", "hydrogen_is": "H on metal", "metals_about_the_vacant_site_in_the_perfect_film": "Ga2Zn", "atoms_within_4_Å_of_the_defect_or_described_below,_by_their_numbers_in_this_cell,_xyz_in_Å": "the vacant site: -0.29 -0.50 -3.48; H 167: 0.00 0.00 0.00; Ga 12: 0.33 0.12 -2.56; Ga 10: 0.28 -0.91 1.22; Ga 9: 0.65 -0.35 -4.96; O 86: -1.15 -0.76 -1.92; Zn 48: -1.96 0.01 -0.29; Zn 58: -2.27 -1.16 -3.40; O 81: 1.96 0.04 -1.61; Zn 49: -0.08 1.89 1.83; O 89: -1.90 0.90 1.63; O 128: 0.54 0.23 2.67; O 151: 1.57 2.19 0.66; O 144: 0.08 1.94 -2.07; O 127: -2.62 0.26 -4.92; O 166: -0.26 -1.77 -6.03; O 113: -1.09 -2.09 1.71; O 124: 1.52 -2.23 1.37; O 116: -0.07 1.16 -6.05; Ga 21: -1.60 1.80 -5.23; O 115: -2.20 -2.99 -4.16; O 96: 2.36 -0.98 -5.24; O 131: -2.84 1.54 -1.19; Ga 31: -0.95 -3.35 -5.40; O 75: 2.24 1.84 -4.09; Ga 41: 1.04 3.32 -0.69; Zn 63: 3.24 1.29 1.01; O 150: -0.94 3.11 -4.04; O 164: -3.38 -1.54 -0.22; Ga 32: 3.33 -1.13 -1.38; Ga 0: -1.67 2.75 -1.97; O 107: -0.83 3.67 -0.49; Ga 11: 0.93 3.17 -3.78; O 139: 0.48 -4.24 -4.57; Zn 61: 3.18 1.24 -2.59; O 132: -4.14 -1.35 -2.88", "about_this_form": ["Its H is bonded as at charge +1, and metals nearby trap the two further electrons. Except in Ga-rich films with no In, such forms nearly always lie over their site's form at +1 in HSE06, even with the Fermi level at the conduction edge."], "nuclei": [{"nucleus": "²H of atom 167", "is": "an H on metal", "neighbours_(and_how_many_O_each_metal_has)": "Ga at 1.54 Å (3 O), Zn at 1.98 Å (4 O); nearest O at 2.37 and 2.54 Å", "C_Q_MHz": {"r²SCAN": 0.079, "LAK": 0.082, "HSE06": 0.079}, "η": {"r²SCAN": 0.16, "LAK": 0.16, "HSE06": 0.18}}, {"nucleus": "¹⁷O of atom 86", "is": "the most changed O within 4 Å", "neighbours_(and_how_many_O_each_metal_has)": "Ga at 1.83 Å (3 O), Zn at 1.90 Å (4 O), Zn at 1.97 Å (4 O)", "from_the_defect_Å": 1.8, "in_the_perfect_film": "Ga at 1.81 Å (4 O), Ga at 1.81 Å (4 O), Zn at 1.94 Å (4 O)", "moved_from_there_Å": 1.66, "in_the_perfect_film_in_r²SCAN": {"C_Q_MHz": 5.01, "η": 0.75}, "C_Q_MHz": {"r²SCAN": 3.84, "LAK": 3.39, "HSE06": 4.0}, "η": {"r²SCAN": 0.24, "LAK": 0.28, "HSE06": 0.26}}, {"nucleus": "⁷¹Ga of atom 10", "is": "the nearest metal to an H on metal", "neighbours": "O at 1.82, 1.87 and 1.88 Å; H at 1.54 Å; nearest metal Ga at 2.72 Å", "from_the_defect_Å": 1.54, "in_the_perfect_film": "O at 1.81, 1.81, 1.84 and 1.88 Å; nearest metal Ga at 2.71 Å", "moved_from_there_Å": 0.12, "in_the_perfect_film_in_r²SCAN": {"C_Q_MHz": 14.3, "η": 0.91}, "C_Q_MHz": {"r²SCAN": -25.8, "LAK": -25.8, "HSE06": -26.7}, "η": {"r²SCAN": 0.31, "LAK": 0.31, "HSE06": 0.3}}, {"nucleus": "⁷¹Ga of atom 9", "is": "a metal with a share of the trapped electrons", "neighbours": "O at 1.85, 2.00 and 2.00 Å; nearest metal Ga at 2.47 Å", "from_the_defect_Å": 1.76, "in_the_perfect_film": "O at 1.80, 1.86, 1.90 and 1.93 Å; nearest metal Ga at 3.09 Å", "moved_from_there_Å": 0.18, "s_electrons_gained_in_r²SCAN": 0.13, "in_the_perfect_film_in_r²SCAN": {"C_Q_MHz": -19.0, "η": 0.62}, "C_Q_MHz": {"r²SCAN": -25.6, "LAK": -27.0, "HSE06": -26.6}, "η": {"r²SCAN": 0.95, "LAK": 0.92, "HSE06": 0.94}}, {"nucleus": "⁷¹Ga of atom 12", "is": "a metal with a share of the trapped electrons", "neighbours": "O at 1.83, 1.89 and 1.90 Å; nearest metal Ga at 2.47 Å", "from_the_defect_Å": 1.27, "in_the_perfect_film": "O at 1.81, 1.82, 1.82 and 1.85 Å; nearest metal Zn at 3.14 Å", "moved_from_there_Å": 0.66, "s_electrons_gained_in_r²SCAN": 0.08, "in_the_perfect_film_in_r²SCAN": {"C_Q_MHz": 6.1, "η": 0.88}, "C_Q_MHz": {"r²SCAN": 18.5, "LAK": 19.2, "HSE06": 19.5}, "η": {"r²SCAN": 0.27, "LAK": 0.25, "HSE06": 0.27}}], "other_atoms_within_4_Å": {"columns": "the atom (and its neighbours), its distance from the defect in Å, C_Q in MHz in the perfect film in r²SCAN, the same here in r²SCAN, LAK and HSE06, and η here in r²SCAN", "rows": ["Zn 48 (4 O and 1 H, was 4 O) 1.98 10.9 16.5 16.5 16.9 0.96", "Zn 58 (4 O) 2.09 27.6 -17.9 -18.1 -18.7 0.56", "O 81 (Ga2Zn) 2.54 3.80 4.22 4.01 4.33 0.69", "Zn 49 (4 O) 2.63 34.1 28.4 28.9 28.6 0.40", "O 89 (GaZn2) 2.66 -4.92 -5.42 -5.24 -5.54 0.81", "O 128 (Ga2Zn) 2.74 -4.35 -3.20 -3.02 -3.39 0.77", "O 151 (GaZn2) 2.77 6.41 6.82 6.41 6.95 0.38", "O 144 (Ga4) 2.84 3.16 3.48 3.33 3.56 0.41", "O 127 (GaZn3) 2.84 -2.21 2.13 1.95 2.22 0.73", "O 166 (Ga3) 2.85 5.81 6.00 5.66 6.17 0.31", "O 113 (Ga2Zn) 2.92 5.18 5.07 4.71 5.27 0.48", "O 124 (Ga3) 3.03 4.44 4.43 4.08 4.59 0.81", "O 116 (Ga2Zn) 3.06 5.97 5.51 5.23 5.64 0.36", "Ga 21 (4 O) 3.17 33.0 30.8 30.7 31.8 0.25", "O 115 (GaZn2) 3.21 4.86 5.02 4.57 5.23 0.30", "O 96 (Ga3) 3.22 5.83 5.22 4.85 5.42 0.71", "O 131 (GaZn2) 3.45 4.10 3.90 -3.70 4.06 1.00", "Ga 31 (4 O) 3.50 -12.2 -14.6 -14.6 -15.4 0.81", "O 75 (Ga2Zn) 3.50 2.62 3.04 2.83 3.16 0.44", "Ga 41 (5 O) 3.55 -20.9 -23.6 -23.7 -24.7 0.61", "Zn 63 (4 O) 3.63 21.8 -20.6 -20.9 -21.6 0.94", "O 150 (Ga3Zn) 3.71 3.46 3.40 3.26 3.51 0.66", "O 164 (Ga2Zn2) 3.72 5.92 5.47 5.21 5.63 0.45", "Ga 32 (4 O) 3.78 -14.2 -14.2 -14.3 -14.8 0.90", "Ga 0 (5 O) 3.78 12.9 16.2 16.4 17.1 0.75", "O 107 (Ga3) 3.79 5.31 5.23 4.94 5.42 0.23", "Ga 11 (5 O) 3.87 18.8 20.5 20.7 21.1 0.39", "O 139 (Ga3) 3.97 5.90 5.83 5.41 6.05 0.32", "Zn 61 (4 O) 3.98 35.5 36.7 37.4 37.2 0.38", "O 132 (Ga2Zn) 3.99 5.87 5.01 4.70 5.14 0.89"]}, "run_times": ["r²SCAN ground state, with core levels and field gradients, in VASP, 2 runs (168 atoms): 680 to 681 s each on 16 vCPUs (AMD EPYC).", "LAK ground state, with core levels and field gradients, in VASP (168 atoms): 576 s on 16 vCPUs (Intel Xeon).", "HSE06 ground state, with core levels and field gradients, in VASP (168 atoms): 4,798 s on 16 vCPUs (AMD EPYC)."]}